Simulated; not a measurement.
{"formula": "AgB3O5", "space_group": "Pna2_1", "property": "refractive index and optical absorption", "method": {"name": "r²SCAN by independent particles, moved to HSE06's gap, without excitons, local fields, phonons or spin–orbit coupling", "program": "dft", "known_error": "In our tests on 54 crystals with direct gaps over 1.2 eV, it missed the refractive index measured below the gap by 3% on average, while Abbe numbers were about a quarter too high, and absorption near the edge was often only half the measured."}, "notes": ["The remaining notes are on the crystal's structure and ground state.", "r²SCAN puts Cu's and Ag's filled d levels too high, so such a compound's gap is typically 0.8 to 1.5 eV too narrow, and can close."], "values": {"refractive_index_at_long_wavelengths": 1.76, "electronic_permittivity": 3.11, "refractive_index_at_589_nm": 1.79, "refractive_index_at_589_nm_by_polarisation": {"along a": 1.8, "along b": 1.8, "along c": 1.76}, "birefringence_at_long_wavelengths": 0.046, "birefringence_at_589_nm": 0.046, "abbe_number": 48, "onset_of_direct_absorption_at_1_per_μm_eV": 4.34, "onset_above_band_gap_eV": 0.33, "onset_of_direct_absorption_at_10_per_μm_eV": 5.94, "direct_absorption_at_589_nm_per_μm": 0, "efficiency_of_an_ideal_solar_cell_0.5_μm_thick_by_direct_absorption_percent": 0.0}, "structure": {"cell": {"a": 10.349, "b": 8.317, "c": 3.874}, "sites": [["Ag", "4a", 0.0776, 0.0877, 0], ["B", "4a", 0.028, 0.3981, 0.4226], ["B", "4a", 0.1636, 0.7447, 0.1554], ["B", "4a", 0.1861, 0.4584, 0.9647], ["O", "4a", 0.035, 0.7448, 0.0617], ["O", "4a", 0.0727, 0.5072, 0.7214], ["O", "4a", 0.1324, 0.3518, 0.2137], ["O", "4a", 0.2058, 0.8882, 0.2849], ["O", "4a", 0.2352, 0.6095, 0.1166]], "relaxed_in": "r²SCAN", "starting_structure": "a calculated one from the Materials Project"}, "ground_state": {"method": "r²SCAN", "program": "dft", "energy_above_hull_meV_per_atom": 7, "magnetic_order": "none"}, "notes_on_the_results": {"notes": ["Every transition is moved up by 1.29 eV, which makes the least direct gap 4.10 eV, as in HSE06. The band gap in HSE06 is 4.01 eV, and without phonons nothing is absorbed between the two.", "The transition across r²SCAN's least direct gap, at Γ, is weak: its Kane energy 2|p|²/m is 0.02 eV, as a mean over polarisations (0.00 along a, 0.00 along b and 0.05 along c). No transition at that point up to 3.0 eV higher has a mean Kane energy of 1 eV.", "Some polarisation reaches 1 per μm at 4.27 eV, and at 4.39 eV all of them do, a spread of 0.12 eV. By axis, it is first reached at 4.39 eV along a, 4.38 eV along b and 4.27 eV along c.", "The onsets share the error of HSE06's gap. In our tests on crystals other than halides to which it gave 4 to 6 eV, HSE06 missed 14 measured band gaps by 0.4 eV on average, nearly always too narrow, and 28 edges of absorption by as much, either way.", "The remaining notes are on the crystal's structure and ground state.", "The crystal lies 7 meV per atom above another structure of this formula, one built by analogy with a form of LiB₃O₅, in space group Pna2_1 too but 11% larger in volume."]}, "run_times": {"this_property": ["HSE06 single point with band energies (36 atoms, 32 k-points, bands at 1 k-point): 70 s on 16 vCPUs (AMD EPYC).", "r²SCAN single point with independent-particle optics, 2 runs (36 atoms, 60 k-points): 40 s (1 k-point for the optics, 50 empty bands) and 9.8 min (84 empty bands) on 4 vCPUs (AMD EPYC).", "Together these used 60 vCPU-minutes."]}}